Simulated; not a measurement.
{"material": "amorphous Al₀.₉Sr₀.₁O₀.₈₈N₀.₃₈ on GaN", "family": "amorphous insulators on GaN and silicon carbide", "design": {"channel": "GaN", "host": "Al", "guest": "Sr", "share": 0.1, "nitrogen": 0.3}, "what": "one cell of amorphous Al₀.₉Sr₀.₁O₀.₈₈N₀.₃₈", "formula": "Al52Sr6N22O51", "method": "Quenched from the melt with the learned potential PET-MAD, which also gave the vibrations, and relaxed with its cell in r²SCAN (our DFT code). The gap with vibrations is from one snapshot, so its difference from the gap at rest is noisy. A gap is at Γ. It passes over one filled level for every 20 anions, and up to as many empty ones that are spread over fewer than ten atoms. The optical permittivity is from r²SCAN in VASP.", "check_against_measurements": {"summary": "Barriers for holes were compared with 18 photoemission values from three groups, mostly of simple oxides on GaN. A change of insulator within one group's values was 0.63 eV off, against 1.03 eV for predicting no change, but among the metal oxides alone it was hardly better than predicting no change. Barriers for electrons failed the same check (1.6 eV off, no better than no change), and oxynitrides, the interface's own dipole and the other properties are unchecked.", "properties": {"barrier for holes": {"bar": "missed, with an error in a change of 0.63 eV, where 0.5 was allowed and predicting no change gives 1.03", "least_change_taken_as_resolved": "0.65 eV"}}, "failed": {"barrier for electrons": "an error in a change of 1.63 eV, against a bar of 0.50 and 1.60 for predicting no change"}}, "known_limit": "Against 12 measured cases on GaN and SiC, ten of this method's conduction edges were within about 0.8 eV, as often high as low. MgO's was about 3 eV too low, and that of an oxide of Al and Ti 1.5 eV too high. So a change in the barrier for electrons between insulators was no better than predicting none.", "caveats": ["By our own rule, a cell is partly crystallised if its cations' strongest Bragg peak is over half a perfect crystal's. Glassy ones have 0.15 to 0.4 of it, and some lie between.", "The hybrid's gaps of these glasses can miss those of real films by about 2 eV either way. Silica's is 9.9 eV against a measured 8.9 (Afanas'ev and Stesmans, 2000), and MgO's barriers on GaN are 2.3 eV for holes and 0.1 for electrons, against a measured 1.2 and 2.8 (Supardan and colleagues, 2019)."], "quench_ps": 13.8, "partly_crystallised": false, "gap_ev": {"r2scan": 3.001, "hse06": 3.824, "dielectric_dependent_pbe0": 5.282, "dielectric_dependent_pbe0_with_vibrations": 4.915}, "cations": {"Al": {"anions_around": 4.038, "median_bond_angstrom": 1.811}, "Sr": {"anions_around": 6.0, "median_bond_angstrom": 2.666}}, "largest_force_left_ev_angstrom": 0.024, "structure_from_learned_potential": {"lattice_angstrom": [[12.104, 0.0, 0.0], [0.0, 12.104, 0.0], [0.0, 0.0, 12.104]], "sites_fractional": [["O", 0.9935, 0.3862, 0.0418], ["N", 0.1156, 0.1139, 0.4072], ["O", 0.6649, 0.8648, 0.3528], ["Al", 0.487, 0.2772, 0.9974], ["Al", 0.041, 0.1763, 0.5321], ["Al", 0.8022, 0.1105, 0.1361], ["O", 0.8379, 0.6209, 0.267], ["N", 0.0917, 0.2158, 0.1619], ["Al", 0.1576, 0.5261, 0.7915], ["O", 0.6722, 0.4718, 0.2606], ["Al", 0.3192, 0.7833, 0.1255], ["Sr", 0.2949, 0.4786, 0.0843], ["O", 0.1056, 0.5081, 0.4234], ["Al", 0.6645, 0.7316, 0.8319], ["Sr", 0.8518, 0.8072, 0.3708], ["O", 0.5991, 0.2887, 0.8884], ["Al", 0.7366, 0.2823, 0.948], ["Al", 0.8135, 0.4855, 0.3179], ["O", 0.8908, 0.206, 0.5492], ["Al", 0.3054, 0.9328, 0.2726], ["Al", 0.2136, 0.0185, 0.4902], ["Al", 0.597, 0.0307, 0.6847], ["O", 0.5105, 0.3661, 0.1112], ["Al", 0.0148, 0.0011, 0.3826], ["N", 0.7649, 0.4301, 0.4524], ["O", 0.7112, 0.5907, 0.8411], ["Al", 0.967, 0.9339, 0.1225], ["O", 0.8619, 0.2713, 0.8857], ["O", 0.2445, 0.3031, 0.3359], ["O", 0.54, 0.9361, 0.5723], ["O", 0.4201, 0.5415, 0.9214], ["O", 0.623, 0.5765, 0.0576], ["O", 0.1252, 0.8365, 0.6532], ["O", 0.0717, 0.0012, 0.0503], ["N", 0.4004, 0.9167, 0.1542], ["Sr", 0.4352, 0.2248, 0.3323], ["O", 0.2578, 0.419, 0.7822], ["Al", 0.5189, 0.8291, 0.6719], ["Al", 0.2445, 0.3322, 0.4798], ["Al", 0.6414, 0.004, 0.3557], ["O", 0.5632, 0.922, 0.7772], ["O", 0.9503, 0.9233, 0.7239], ["Al", 0.4995, 0.6325, 0.9963], ["Al", 0.6055, 0.0789, 0.0938], ["N", 0.102, 0.3145, 0.541], ["O", 0.2686, 0.1855, 0.7409], ["O", 0.8511, 0.2241, 0.2183], ["N", 0.7879, 0.8287, 0.8802], ["O", 0.4838, 0.4068, 0.7128], ["Al", 0.0054, 0.4035, 0.4478], ["N", 0.3622, 0.3181, 0.9338], ["Al", 0.1732, 0.7036, 0.9105], ["O", 0.5322, 0.4613, 0.4869], ["N", 0.9721, 0.7861, 0.105], ["Al", 0.5848, 0.2836, 0.736], ["Al", 0.7288, 0.1935, 0.3151], ["O", 0.5043, 0.0462, 0.3812], ["O", 0.4754, 0.1428, 0.0728], ["Al", 0.0235, 0.5333, 0.0386], ["O", 0.318, 0.9301, 0.4158], ["O", 0.4142, 0.6699, 0.1129], ["Al", 0.7418, 0.8898, 0.0152], ["O", 0.552, 0.7441, 0.9249], ["N", 0.2208, 0.8061, 0.2489], ["Al", 0.3964, 0.4316, 0.8347], ["N", 0.8824, 0.604, 0.0128], ["O", 0.3312, 0.0506, 0.5716], ["O", 0.9271, 0.4252, 0.58], ["Al", 0.0419, 0.5605, 0.2981], ["Al", 0.7488, 0.5444, 0.9712], ["O", 0.2878, 0.0872, 0.2444], ["N", 0.2466, 0.802, 0.997], ["Al", 0.9777, 0.3142, 0.1813], ["Al", 0.9194, 0.744, 0.9477], ["O", 0.3795, 0.8029, 0.6718], ["Sr", 0.5733, 0.7917, 0.1973], ["N", 0.1027, 0.5794, 0.1597], ["Al", 0.2455, 0.2818, 0.8498], ["Al", 0.1901, 0.5615, 0.5272], ["O", 0.6124, 0.9519, 0.0293], ["Al", 0.8155, 0.071, 0.5488], ["Al", 0.6274, 0.446, 0.1259], ["Al", 0.4348, 0.9833, 0.4886], ["N", 0.0395, 0.7082, 0.3411], ["O", 0.619, 0.2796, 0.3422], ["O", 0.8446, 0.9916, 0.063], ["N", 0.3729, 0.2715, 0.5313], ["Al", 0.1831, 0.9385, 0.9752], ["O", 0.1402, 0.5563, 0.9396], ["O", 0.7479, 0.7823, 0.1132], ["O", 0.1158, 0.5332, 0.6483], ["Al", 0.8561, 0.6886, 0.1403], ["Al", 0.3797, 0.1715, 0.642], ["O", 0.9538, 0.9684, 0.2605], ["Al", 0.4271, 0.4057, 0.5678], ["Al", 0.1745, 0.1862, 0.2831], ["O", 0.7048, 0.3331, 0.6672], ["N", 0.0393, 0.7509, 0.8687], ["Sr", 0.6621, 0.5368, 0.6434], ["Al", 0.0256, 0.9326, 0.5945], ["N", 0.1123, 0.2111, 0.8948], ["Al", 0.2475, 0.7542, 0.6588], ["N", 0.9557, 0.4197, 0.2988], ["O", 0.0988, 0.0717, 0.6266], ["N", 0.167, 0.9677, 0.8326], ["O", 0.2611, 0.0664, 0.0165], ["O", 0.0396, 0.4115, 0.7998], ["O", 0.2999, 0.4698, 0.525], ["N", 0.5184, 0.1571, 0.6967], ["O", 0.7097, 0.1689, 0.0348], ["Al", 0.0467, 0.4051, 0.6558], ["Al", 0.1267, 0.1412, 0.0356], ["Al", 0.0695, 0.866, 0.7872], ["O", 0.1162, 0.9061, 0.4574], ["Al", 0.8092, 0.3371, 0.5655], ["N", 0.6799, 0.0782, 0.2246], ["N", 0.7467, 0.0281, 0.676], ["Sr", 0.4356, 0.9052, 0.9147], ["O", 0.6184, 0.7262, 0.6916], ["O", 0.7313, 0.101, 0.4316], ["N", 0.9205, 0.9762, 0.4968], ["O", 0.2255, 0.7011, 0.5155], ["O", 0.7339, 0.4065, 0.0283], ["Al", 0.3618, 0.0583, 0.1172], ["Al", 0.9956, 0.3151, 0.9048], ["O", 0.2294, 0.6613, 0.776], ["Al", 0.1614, 0.7745, 0.3967], ["Al", 0.09, 0.7325, 0.1939], ["Al", 0.6303, 0.412, 0.3944], ["Al", 0.1532, 0.0997, 0.7732], ["Al", 0.8127, 0.9296, 0.7633]]}, "structure_after_r2scan": {"lattice_angstrom": [[12.132, 0.109, 0.278], [0.109, 12.195, 0.032], [0.278, 0.032, 11.914]], "sites_fractional": [["O", 0.9918, 0.388, 0.0443], ["N", 0.1156, 0.1138, 0.4074], ["O", 0.6649, 0.8661, 0.3487], ["Al", 0.4836, 0.2788, 0.0015], ["Al", 0.0413, 0.1774, 0.5337], ["Al", 0.8021, 0.1144, 0.1288], ["O", 0.837, 0.6214, 0.2726], ["N", 0.0959, 0.219, 0.1636], ["Al", 0.1589, 0.5256, 0.7885], ["O", 0.6766, 0.4671, 0.2608], ["Al", 0.3157, 0.7823, 0.1239], ["Sr", 0.2881, 0.483, 0.0916], ["O", 0.1057, 0.506, 0.4203], ["Al", 0.6676, 0.733, 0.8301], ["Sr", 0.849, 0.8093, 0.383], ["O", 0.596, 0.2887, 0.889], ["Al", 0.7355, 0.2844, 0.9406], ["Al", 0.8129, 0.4866, 0.3221], ["O", 0.8903, 0.2074, 0.5465], ["Al", 0.3011, 0.9299, 0.2728], ["Al", 0.2138, 0.0192, 0.4921], ["Al", 0.5955, 0.0291, 0.6827], ["O", 0.5114, 0.3621, 0.1185], ["Al", 0.017, 0.0017, 0.3826], ["N", 0.761, 0.435, 0.4594], ["O", 0.7141, 0.5931, 0.8403], ["Al", 0.9648, 0.9331, 0.124], ["O", 0.8662, 0.2716, 0.8827], ["O", 0.2479, 0.3016, 0.3327], ["O", 0.5439, 0.9382, 0.5663], ["O", 0.4225, 0.5403, 0.9224], ["O", 0.6192, 0.5751, 0.0613], ["O", 0.1315, 0.8398, 0.6509], ["O", 0.0735, 0.0019, 0.0549], ["N", 0.3973, 0.9124, 0.1501], ["Sr", 0.4424, 0.2253, 0.3211], ["O", 0.2601, 0.4187, 0.7827], ["Al", 0.5225, 0.8277, 0.6646], ["Al", 0.2476, 0.331, 0.4784], ["Al", 0.6424, 0.0048, 0.3539], ["O", 0.5574, 0.9186, 0.7725], ["O", 0.954, 0.9274, 0.7292], ["Al", 0.4984, 0.6302, 0.9975], ["Al", 0.6071, 0.0822, 0.0921], ["N", 0.103, 0.3138, 0.5426], ["O", 0.2711, 0.1866, 0.7419], ["O", 0.8513, 0.2241, 0.2135], ["N", 0.7881, 0.8271, 0.8788], ["O", 0.4813, 0.4033, 0.7124], ["Al", 0.0088, 0.4008, 0.4481], ["N", 0.3582, 0.3191, 0.9405], ["Al", 0.1761, 0.7029, 0.9067], ["O", 0.5282, 0.4688, 0.4882], ["N", 0.968, 0.7862, 0.1078], ["Al", 0.5808, 0.2803, 0.7362], ["Al", 0.7301, 0.1925, 0.3163], ["O", 0.504, 0.047, 0.3767], ["O", 0.4746, 0.1436, 0.0765], ["Al", 0.0219, 0.5342, 0.0384], ["O", 0.3209, 0.9266, 0.4163], ["O", 0.4086, 0.667, 0.1162], ["Al", 0.7424, 0.89, 0.0171], ["O", 0.5513, 0.7425, 0.9257], ["N", 0.2151, 0.8067, 0.2486], ["Al", 0.3942, 0.4313, 0.8385], ["N", 0.8815, 0.6048, 0.0131], ["O", 0.3308, 0.0529, 0.5691], ["O", 0.9256, 0.4243, 0.582], ["Al", 0.0372, 0.5619, 0.3008], ["Al", 0.7495, 0.5467, 0.9715], ["O", 0.2871, 0.0841, 0.2456], ["N", 0.2473, 0.7998, 0.9933], ["Al", 0.9785, 0.3146, 0.1831], ["Al", 0.9193, 0.7434, 0.946], ["O", 0.386, 0.7952, 0.6512], ["Sr", 0.5681, 0.7864, 0.2032], ["N", 0.0979, 0.5812, 0.159], ["Al", 0.2465, 0.282, 0.8529], ["Al", 0.1873, 0.5605, 0.5224], ["O", 0.6142, 0.9555, 0.0288], ["Al", 0.8154, 0.0728, 0.5495], ["Al", 0.6264, 0.4437, 0.1276], ["Al", 0.435, 0.9809, 0.4861], ["N", 0.0348, 0.7077, 0.3471], ["O", 0.6221, 0.2792, 0.3544], ["O", 0.8452, 0.9905, 0.0615], ["N", 0.3763, 0.2726, 0.5269], ["Al", 0.1853, 0.9376, 0.9749], ["O", 0.1408, 0.5576, 0.9375], ["O", 0.7435, 0.7804, 0.1129], ["O", 0.1115, 0.5334, 0.6478], ["Al", 0.8525, 0.6899, 0.1436], ["Al", 0.3821, 0.1717, 0.6377], ["O", 0.953, 0.9692, 0.2637], ["Al", 0.4236, 0.4057, 0.5673], ["Al", 0.1771, 0.1873, 0.2833], ["O", 0.7039, 0.3313, 0.6729], ["N", 0.0431, 0.7523, 0.8677], ["Sr", 0.6537, 0.5342, 0.6462], ["Al", 0.0286, 0.9348, 0.5954], ["N", 0.113, 0.2105, 0.8974], ["Al", 0.2519, 0.7526, 0.6497], ["N", 0.9555, 0.4191, 0.3025], ["O", 0.1016, 0.0733, 0.6271], ["N", 0.1691, 0.9689, 0.8315], ["O", 0.2648, 0.0626, 0.0144], ["O", 0.041, 0.4129, 0.8038], ["O", 0.2972, 0.4684, 0.521], ["N", 0.5174, 0.156, 0.6949], ["O", 0.7113, 0.1697, 0.0278], ["Al", 0.0431, 0.4067, 0.6581], ["Al", 0.1297, 0.1396, 0.0379], ["Al", 0.0736, 0.8697, 0.7884], ["O", 0.118, 0.9082, 0.455], ["Al", 0.8088, 0.3391, 0.5678], ["N", 0.6798, 0.084, 0.2228], ["N", 0.7452, 0.0283, 0.6797], ["Sr", 0.4387, 0.9061, 0.9213], ["O", 0.6268, 0.729, 0.6869], ["O", 0.733, 0.0962, 0.4309], ["N", 0.9226, 0.9768, 0.5019], ["O", 0.2239, 0.6979, 0.5088], ["O", 0.7321, 0.4071, 0.0221], ["Al", 0.3619, 0.0557, 0.1162], ["Al", 0.9964, 0.3151, 0.908], ["O", 0.2332, 0.6586, 0.7679], ["Al", 0.1555, 0.7734, 0.3966], ["Al", 0.0849, 0.7326, 0.1949], ["Al", 0.6305, 0.4124, 0.3996], ["Al", 0.1559, 0.1016, 0.7746], ["Al", 0.8142, 0.9319, 0.765]]}, "run_times": ["r²SCAN and HSE06 on the channel's crystal in our DFT code (4 atoms): 11 s on 16 vCPUs (Intel Xeon).", "melt, quench and vibrations of the glass with PET-MAD, 6 runs (131 atoms): 1,914 to 2,670 s each on 4 vCPUs (AMD EPYC).", "r²SCAN relaxation of the glass in our DFT code, 6 runs (131 atoms): 128 to 364 s each on 16 vCPUs (Intel Xeon).", "levels of the glass in our DFT code, once with HSE06 and twice with dielectric-dependent PBE0, 6 runs (131 atoms): 288 to 457 s each on 16 vCPUs (Intel Xeon).", "melt and quench of the insulator on the channel with PET-MAD, 10 runs (309 atoms): 590 to 2,014 s each on 16 vCPUs (AMD EPYC, Intel Xeon).", "r²SCAN relaxation of the stack in our DFT code, 10 runs (399 atoms): 454 to 1,066 s each on 16 vCPUs (Intel Xeon)."]}